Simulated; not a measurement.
{"formula": "Ba2Ag5GaAl4", "space_group": "Amm2", "property": "plasma frequency and Fermi velocity", "method": {"name": "r²SCAN", "program": "The DFT code and BoltzTraP2 26.3.1", "known_error": "In our tests on 28 metals, its plasma frequencies missed the measured ones by 13% in the median and were mostly too high, most of all in the magnets Fe and FeSn, at 1.7 and 2.6 times the measured."}, "notes": ["BoltzTraP2 interpolated the bands from 943 irreducible k-points. The sums over the Fermi surface are at 300 K, without spin–orbit coupling. The plasma frequency is Drude's, unscreened. All electrons are taken to have one mean free path λ, which isn't calculated. Correlations that make electrons heavier are left out."], "structure": {"cell": {"a": 5.516, "b": 11.051, "c": 8.701}, "sites": [["Ba", "2a", 0, 0, 0], ["Ba", "2b", 0.5, 0, 0.3502], ["Ag", "2a", 0, 0, 0.6039], ["Ag", "4d", 0, 0.2007, 0.3914], ["Ag", "4e", 0.5, 0.1942, 0.9429], ["Ga", "2b", 0.5, 0, 0.7534], ["Al", "8f", 0.2503, 0.2026, 0.6651]], "relaxed_in": "r²SCAN", "starting_structure": "a calculated one, made by putting other elements into a structure from the Materials Project or the Crystallography Open Database and relaxing it with the learned potential PET-OMat"}, "values": {"plasma_frequency_eV": 2.76, "rms_fermi_velocity_1e5_m_per_s": 4.33, "resistivity_times_mean_free_path_1e-16_ohm_m2": 29.9, "lowest_plasma_frequency_eV": 2.73, "highest_plasma_frequency_eV": 2.81, "resistivity_times_mean_free_path_along_best_axis_1e-16_ohm_m2": 28.9, "resistivity_times_mean_free_path_along_worst_axis_1e-16_ohm_m2": 31.7}, "ground_state": {"method": "r²SCAN", "program": "dft", "energy_above_hull_meV_per_atom": 0, "magnetic_order": "none"}, "notes_on_the_results": {"notes": ["The plasma frequency is 2.81 eV along c, 2.75 along a and 2.73 along b, with a root mean square of 2.76. On their own k-mesh, these sums have 0.34 states per eV and atom at the Fermi level.", "The resistivity times λ is 28.9 × 10⁻¹⁶ Ω m² along c, 29.2 along b and 31.7 along a, with a harmonic mean of 29.9."]}, "run_times": {"this_property": ["r²SCAN single point with band energies, 7 runs (12 atoms, 192 k-points): from 14 s (bands at 58 k-points) to 65 s (bands at 943 k-points) on 16 vCPUs (AMD EPYC), summing to 4.5 min.", "BoltzTraP2, band interpolation and Boltzmann transport, 4 runs (12 atoms, 5 bands): from 3 s (58 irreducible k-points) to 7 s (943 irreducible k-points) on 4 vCPUs (AMD EPYC), summing to 17 s.", "Together these used 73 vCPU-minutes."]}}